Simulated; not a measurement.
{"formula": "K2SrCeSe4", "space_group": "P2/m", "property": "spin–orbit splittings at the band edges", "method": {"name": "r²SCAN with spin–orbit coupling", "program": "dft", "known_error": "In our tests on 11 semiconductors with no atom heavier than tellurium, r²SCAN's split-off energies were typically 5% under the measured ones (in Carrier and Wei, arXiv:cond-mat/0403409), while its gaps are usually too narrow, and its spin splittings have had only one test against measurement (Sakano et al., arXiv:1205.3005)."}, "notes": ["The bands, and so the gap, were made self-consistent with spin–orbit coupling, with no atom moved.", "The crystal has an inversion, which with time reversal keeps every level twofold, so no band's spins are split.", "Coordinates of k are in the reciprocal axes of the conventional cell.", "The remaining notes are on the crystal's structure and ground state.", "r²SCAN leaves the 4f electron of trivalent Ce at the Fermi level, which can make an insulator a metal. A partly filled 4f shell has several states in r²SCAN, and a calculation can end in one that is up to 0.1 eV per atom above the lowest."], "caution": "The crystal's structure or ground state is in some doubt; see the notes after the results.", "values": {"r²SCAN_gap_without_the_coupling_eV": 0.9, "r²SCAN_gap_with_the_coupling_eV": 0.75, "valence_top_at": "zone-boundary point k = (0.5, 0, −0.5)", "conduction_bottom_at": "zone-boundary point k = (0, 0.5, 0.5)", "valence_spin_splitting_meV": 0, "valence_spin_splitting_coefficient_α_eV_Å": 0, "conduction_spin_splitting_meV": 0, "conduction_spin_splitting_coefficient_α_eV_Å": 0}, "structure": {"cell": {"a": 7.556, "b": 4.368, "c": 7.915, "beta": 108.34}, "sites": [["K", "1a", 0, 0, 0], ["K", "1e", 0.5, 0.5, 0], ["Sr", "1f", 0, 0.5, 0.5], ["Ce", "1g", 0.5, 0, 0.5], ["Se", "2m", 0.2623, 0, 0.7138], ["Se", "2n", 0.281, 0.5, 0.2903]], "relaxed_in": "r²SCAN+rVV10", "starting_structure": "a calculated one from the Alexandria database"}, "ground_state": {"method": "r²SCAN+rVV10", "program": "dft", "energy_above_hull_meV_per_atom": 13, "magnetic_order": "none"}, "notes_on_the_results": {"notes": ["Without the coupling, neither edge is a threefold level that lies clear of the other bands, so no split-off energy is given.", "The remaining notes are on the crystal's structure and ground state.", "At its size, the gap in r²SCAN+rVV10 is typically 20 to 40% too narrow, by our tests, and can be under half the real one.", "Its Ce comes out tetravalent, with no moment, which is doubtful in a compound without N, O, F or Cl: in our tests Ce was trivalent in all 30 such compounds that had a gap and a measured structure, though most of their formulas ask for that. So the real crystal, if it exists, may have moments on Ce, and then a narrower gap or none, whatever the method's usual error."]}, "run_times": {"this_property": ["r²SCAN single point, 2 runs (8 atoms): 13 s (36 k-points) and 21 s (144 k-points) on 4 vCPUs (Intel Xeon).", "r²SCAN single point with band energies (8 atoms, 100 k-points, bands at 163 k-points): 12 s on 16 vCPUs (Intel Xeon).", "r²SCAN single point with band energies, 2 runs (8 atoms, 100 k-points): 19 s (bands at 38 k-points) and 21 s (bands at 22 k-points) on 4 vCPUs (Intel Xeon).", "r²SCAN+SOC single point with band energies (8 atoms, 54 k-points, with a search for the band edges over many further k-points): 15 s on 16 vCPUs (Intel Xeon).", "Together these used 12 vCPU-minutes."]}}